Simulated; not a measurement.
{"property": "capture of carriers at a defect's level", "host": "4H-SiC", "formula": "SiC", "space_group": "P6_3mc", "defect": "P on a site of Si next to a vacancy of Si", "symbol": "P_Si–v_Si", "level": "(0/-1)", "lies_on": "the hexagonal site of Si and the quasi-cubic site of Si", "method": "Every value is calculated by DFT, and not measured, in our plane-wave PAW DFT code. Each is under its method's name: the screened hybrid HSE06; DD-r²SCAN, which is r²SCAN with a share of 1/ε∞ = 0.151 of unscreened exact exchange; the middle-range hybrid HISS; or plain r²SCAN, whose gap is too narrow. The cell has 160 sites, on r²SCAN's lattice, with a shifted 2×2×2 k-mesh and smooth cutoffs centred on 390 eV (HSE06, DD-r²SCAN, HISS and r²SCAN). Each charge's start came from a search of many sites, shapes and spins in r²SCAN and HSE06, on an earlier build. HSE06 relaxed those starts. To find two states that a downhill path joins, one charge's structure is then given the other charge and relaxed. Each method relaxed both states at those spins, and followed each along the line through the minima, with closed shells kept unpolarised. Lower electronic states were searched for at both minima's structures, and not at the other points. The points take a looser SCF tolerance than the default, which moved a test's energy by under 0.2 meV. Where the carrier leaves its orbital on the defect, the difference of the two curves is extended as a straight line. Levels have Kumagai and Oba's correction (Phys. Rev. B 89, 195205), and count from that method's own band edges. The ions beyond the cell are added, as a second vibration that a point charge displaces, to the relaxation energies, Huang–Rhys factors, light, barriers and cross-sections. Cross-sections follow Alkauskas, Yan and Van de Walle (Phys. Rev. B 90, 075202), on each method's anharmonic curves. All take HSE06's electron–phonon coupling with the bands within 26 meV of the edge, uncorrected for the cell's charge, and a point charge's Sommerfeld factor at HSE06's harmonic mean mass. That analysis is by our own code. There is no spin–orbit coupling, dispersion term, vibrational entropy or narrowing of the gap by vibrations.", "lab_check": {"result": "This kind missed most of the marks that were set before it was compared with measurements. Only its levels passed. The figures are HSE06's, mostly for Si, Ge and GaN, and no gate oxide or silicon nitride was checked.", "levels": "Passed in HSE06 and DD-r²SCAN, and missed in the other two. 55 of 57 were found, and missed by 0.13 eV on average (10% of the gap), and by up to 0.67. DD-r²SCAN's missed by 0.13, HISS's by 0.18 and r²SCAN's by 0.28. Differences within a host missed by 0.14 eV, which is 90% of their mean size, though those over 0.2 eV had the right sign in 93% of pairs. The only three in oxides (Ga₂O₃ and ZnO) were all about 0.4 eV too shallow (34 to 71% of their depth). HSE06's gaps of GaN and AlN are 8% too narrow, and the other hybrids' 5 to 16% too wide. Oxides' gaps may be further off.", "relaxation_energies": "Missed. 20 were too large by 0.17 eV on average (53% of the measured mean), as an offset and not a factor, and the other hybrids' were larger still. In GaN about 0.07 eV of that comes from how the measured ones are defined. Changes within a host were good to 28%, and those over 0.1 eV had the right sign in 96% of pairs. Ten phonon energies were 37% too low, largely as they leave out the ions beyond the cell.", "light": "Missed. All 16 energies were too low, by 0.45 eV on average (17%; DD-r²SCAN's missed by 12% and HISS's by 11%) and by up to 1.3 in ZnO, though changes over 0.2 eV within a host all had the right sign. Ten widths in GaN were within 11% on average, but their order was unreliable.", "cross_sections": "Missed badly. 30 of 44 got a value. The 16 that release under three times their relaxation energy were off by a median factor of 10, and by up to 10⁵. The other 14 were off by a median factor of about 6,000, and by up to 10¹⁰ or more, nearly all too low, as were all 7 at attractive centres.", "barriers": "Missed. The cross-sections' own had a value for only 11, which missed by 0.02 eV on average, or as much as their size. Of the 16 classical barriers on the curves, 8 were under 0.1 eV, and the rest were 0.12 to 2.3 eV. So a high barrier or a small cross-section here doesn't show that the real capture is slow."}, "known_error": "A random sample, of 69 levels of 25 defects, was repeated in HSE06 in a cell about twice as large, at one k-point. In gaps over 2 eV the levels moved by 0.3% of the gap on average, the relaxation energies by 1.5% of their mean and the barriers by 5% of theirs. In narrower gaps those were 1.3%, 7% and 27%, the last mostly in a few cases. Cross-sections typically moved under twofold, but at worst by over 10⁵ (in Ge). By the later, fuller set of those repeats, about one in nine distances between the minima, and one in seven Huang–Rhys factors, moved by 10% or more. Searching 26 crossings in all coordinates changed their barriers by about 20% of their mean, and lowered 5 by over 0.1 eV. In a small cell, VASP's HSE06 repeated 172 sums of the two relaxation energies to 0.3% of their mean in the wider gaps, and to 0.5% in the narrower. In one more it ended in another electronic state, and was 55% higher. A barrier that rests on an extended curve is rough. Searching 61 defects again, with three times the random moves, found a lower state at 7 of their 183 stable charges (4%).", "definitions": "Q is the mass-weighted distance along the straight line from the higher charge's minimum (x = 0) to the lower's (x = 1). A charge's relaxation energy is its energy at the other's structure above its own minimum. Its phonon energy is from the cell's curvature along Q about that minimum, and its Huang–Rhys factor counts the phonons in its relaxation. A barrier on the curves is the least classical energy at which the two states meet, with the carrier at its band's edge. Tunnelling or a crossing off the line can make a real activation energy far lower, and a repulsive centre's field adds to it. Marcus's is (released − λ)²/4λ, for the mean relaxation energy λ, where the two are within twofold. A capture is inverted if it releases more than the final charge's relaxation energy. Light's energies are vertical ones, between the level and that band's edge. They're given where they lie in the gap and both charges keep the carrier on the defect, and don't show that it glows. A width is at half height, for a Gaussian. It takes one vibration along the line for all those in the cell, and so is narrower than they would give wherever soft and stiff ones both take part. A cross-section is for direct capture by many phonons alone, into one final structure, and is the coefficient over √(3kT/m), with the density-of-states mass. It leaves out capture through excited or hydrogen-like states, other vibrations, Auger capture and light, so a real one can be far larger. The carrier is taken to be in its band, though many oxides trap holes by themselves. A host's atom between the sites, with an empty site beside it, has sometimes just swung aside by about 1 Å, with its bonds whole. A small v is a vacancy.", "notes_with_values_in_HSE06_unless_they_name_another_method": ["Some of these results are doubtful; see the notes after them."], "band_gap_eV": {"HSE06": 3.14, "DD-r²SCAN": 3.5, "HISS": 3.68, "r²SCAN": 2.61}, "level_above_valence_band_eV": {"HSE06": 1.69, "DD-r²SCAN": 1.87, "HISS": 2.09, "r²SCAN": 1.32}, "distance_between_the_minima_u½Å": {"HSE06": 0.71, "DD-r²SCAN": 0.77, "HISS": 0.85, "r²SCAN": 0.64}, "longest_move_of_an_atom_Å": {"HSE06": 0.08, "DD-r²SCAN": 0.09, "HISS": 0.1, "r²SCAN": 0.07}, "part_of_each_relaxation_energy_from_ions_beyond_the_cell_eV": 0.09, "states": [{"charge": 0, "net_spin_μB": 3, "structure_in_HSE06": "One P lies on a 4-fold site of Si, with 4 C at 1.75 to 1.83 Å. A 4-fold site of Si is empty, 3.07 Å from the P.", "relaxation_energy_eV": {"HSE06": 0.29, "DD-r²SCAN": 0.33, "HISS": 0.41, "r²SCAN": 0.27}, "phonon_energy_meV": {"HSE06": 57, "DD-r²SCAN": 58, "HISS": 61, "r²SCAN": 59}, "Huang_Rhys_factor": {"HSE06": 4.3, "DD-r²SCAN": 4.9, "HISS": 6.0, "r²SCAN": 3.7}}, {"charge": -1, "net_spin_μB": 2, "structure_in_HSE06": "One P lies on a 4-fold site of Si, with 4 C at 1.69 to 1.86 Å. A 4-fold site of Si is empty, 3.07 Å from the P.", "relaxation_energy_eV": {"HSE06": 0.28, "DD-r²SCAN": 0.29, "HISS": 0.35, "r²SCAN": 0.27}, "phonon_energy_meV": {"HSE06": 57, "DD-r²SCAN": 57, "HISS": 60, "r²SCAN": 62}, "Huang_Rhys_factor": {"HSE06": 4.1, "DD-r²SCAN": 4.3, "HISS": 5.1, "r²SCAN": 3.6}}], "electron_capture": {"reaction": "P_Si–v_Si(0) + e⁻ → P_Si–v_Si(-1)", "centre": "neutral", "energy_released_eV": {"HSE06": 1.45, "DD-r²SCAN": 1.63, "HISS": 1.59, "r²SCAN": 1.29}, "barrier_rests_on_an_extended_curve_in": "HSE06 and r²SCAN", "barrier_on_the_curves_eV": {"DD-r²SCAN": "not found, as too few points count", "HISS": "not found, as too few points count"}, "Marcus's_barrier_eV": {"HSE06": 1.2, "DD-r²SCAN": 1.38, "HISS": 0.98, "r²SCAN": 0.98}, "emitted_light_eV": {"HSE06": 1.17, "DD-r²SCAN": 1.33, "HISS": 1.25, "r²SCAN": 1.02}, "its_width_at_0_K_eV": {"HSE06": 0.34, "DD-r²SCAN": 0.32, "HISS": 0.32, "r²SCAN": 0.34}, "absorbed_light_that_frees_the_carrier_eV": {"HSE06": 1.74, "DD-r²SCAN": 1.96, "HISS": 2.0, "r²SCAN": 1.55}, "doubts_on_the_cross_section": "In HSE06 the capture releases over three times its relaxation energy, where one vibration gives far too little, and other routes usually take over.", "direct_multiphonon_cross_section_at_300_K_cm²": {"HSE06": 1.3e-21, "r²SCAN": 2.9e-20}, "in_HSE06": {"coupling_eV_per_u½Å": 0.039, "coupling_taken_at": "P_Si–v_Si(-1)", "Sommerfeld_factor_at_300_K": 1.0, "coefficient_at_300_K_cm³_per_s": 2.6e-14, "cross_section_cm²": {"150 K": 1.1e-21, "450 K": 2.5e-21}, "its_activation_energy_near_300_K_eV": 0.03}}, "hole_capture": {"reaction": "P_Si–v_Si(-1) + h⁺ → P_Si–v_Si(0)", "centre": "attractive", "energy_released_eV": {"HSE06": 1.69, "DD-r²SCAN": 1.87, "HISS": 2.09, "r²SCAN": 1.32}, "barrier_rests_on_an_extended_curve_in": "HISS", "Marcus's_barrier_eV": {"HSE06": 1.73, "DD-r²SCAN": 1.94, "HISS": 1.93, "r²SCAN": 1.04}, "emitted_light_eV": {"HSE06": 1.4, "DD-r²SCAN": 1.54, "HISS": 1.68, "r²SCAN": 1.05}, "its_width_at_0_K_eV": {"HSE06": 0.35, "DD-r²SCAN": 0.38, "HISS": 0.41, "r²SCAN": 0.34}, "absorbed_light_that_frees_the_carrier_eV": {"HSE06": 1.97, "DD-r²SCAN": 2.17, "HISS": 2.44, "r²SCAN": 1.59}, "doubts_on_the_cross_section": "In HSE06 the capture releases over three times its relaxation energy, where one vibration gives far too little, and other routes usually take over. An attractive centre often captures much faster through its hydrogen-like states.", "direct_multiphonon_cross_section_at_300_K_cm²": {"HSE06": 1e-21, "DD-r²SCAN": 1.6e-22, "HISS": 2.6e-23, "r²SCAN": 3.2e-19}, "its_range_among_the_hybrids_in_decades": 1.6, "in_HSE06": {"coupling_eV_per_u½Å": 0.03, "coupling_taken_at": "P_Si–v_Si(0)", "Sommerfeld_factor_at_300_K": 13.0, "coefficient_at_300_K_cm³_per_s": 9.3e-15, "cross_section_cm²": {"150 K": 1e-21, "450 K": 2.1e-21}, "its_activation_energy_near_300_K_eV": 0.03}}, "agreement_between_methods": {"the_level_lies": {"in the gap's upper half": "HSE06, DD-r²SCAN, HISS and r²SCAN"}, "the_lower_barrier_on_the_curves_is": {"the electron's": "HSE06 and r²SCAN"}, "the_electron's_capture_is": {"inverted": "HSE06, DD-r²SCAN, HISS and r²SCAN"}, "the_hole's_capture_is": {"inverted": "HSE06, DD-r²SCAN, HISS and r²SCAN"}, "range_of_λ_among_the_hybrids_as_percent_of_its_mean": 29}, "atoms_in_HSE06": {"orbital_that_takes_the_carrier": "By Löwdin's projections at x = 0.5 and one k-point, which can make like atoms differ, it has 28% on C1 (mostly p), 23% on C7 (mostly p), 9% on C6 (mostly p) and 8% on C5 (mostly p), and 4% on the half of the atoms that is furthest from the defect.", "bonds_and_near_distances_that_change_most_Å_from_0_to_-1": ["C6–C7 3.382 → 3.312", "C1–C5 3.346 → 3.416", "C6–C1 3.346 → 3.416", "C1–P1 1.750 → 1.694", "C1–Si2 1.852 → 1.817", "C1–Si1 1.852 → 1.817", "Si4–C7 1.840 → 1.809", "C4–P1 1.833 → 1.858", "Si3–C7 1.838 → 1.819"], "shortest_distances_between_a_vacancy's_neighbours_Å": ["C–C 3.38 → 3.31 (3.08 in the perfect crystal)", "C–C 3.38 → 3.31 (3.08 in the perfect crystal)", "C–C 3.38 → 3.37 (3.08 in the perfect crystal)", "C–C 3.35 → 3.42 (3.08 in the perfect crystal)", "C–C 3.35 → 3.42 (3.08 in the perfect crystal)", "C–C 3.42 → 3.45 (3.08 in the perfect crystal)"], "columns": "atom | place at x = 0, in Å from the defect's middle | move to x = 1, in Å | moments at x = 0 and 1, in μB | Bader charges likewise", "nearest_atoms": ["P1 | 0.77 0.45 -1.25 | 0.03 0.02 0.02 | 0.04 0.00 | 2.57 2.62", "C1 | 0.88 0.51 0.50 | 0.07 0.04 -0.04 | 0.30 0.01 | -2.34 -2.60", "C2 | 2.25 -0.42 -1.89 | 0.01 0.00 -0.01 | 0.01 0.00 | -2.61 -2.64", "C3 | 0.76 2.16 -1.89 | 0.00 0.01 -0.01 | 0.01 0.00 | -2.61 -2.64", "C4 | -0.72 -0.41 -1.88 | 0.01 0.01 0.00 | 0.04 0.03 | -2.59 -2.59", "C5 | -0.77 -2.40 0.57 | -0.01 0.00 0.01 | 0.53 0.49 | -2.31 -2.34", "C6 | -2.46 0.53 0.57 | 0.00 -0.01 0.01 | 0.53 0.49 | -2.31 -2.35", "C7 | -0.78 -0.45 3.33 | -0.02 -0.01 -0.07 | 0.54 0.28 | -2.31 -2.55", "Si1 | 2.29 -0.45 1.23 | 0.00 0.02 -0.02 | 0.02 0.00 | 2.88 2.88", "Si2 | 0.75 2.21 1.23 | 0.02 -0.01 -0.02 | 0.02 0.00 | 2.88 2.88", "Si3 | 0.77 -1.34 3.76 | -0.04 0.02 -0.02 | 0.05 0.03 | 2.87 2.86", "Si4 | -2.32 -1.34 3.77 | 0.02 0.01 -0.01 | 0.05 0.02 | 2.87 2.87"]}, "curves_in_HSE06": {"columns": "x | Q in u½Å | the cell's energy in eV above its own minimum, of P_Si–v_Si(0) | of P_Si–v_Si(-1). Brackets mark a point that the curve leaves out, as one charge's electrons are changing their state there or before it, and a dash one that wasn't obtained.", "points": ["-3.72 | -2.66 | 2.592 | –", "-2.71 | -1.93 | 1.393 | (2.355)", "-1.75 | -1.25 | 0.594 | 1.348", "-0.84 | -0.60 | 0.137 | 0.617", "0.00 | 0.00 | 0.000 | 0.190", "0.25 | 0.18 | 0.012 | 0.108", "0.50 | 0.36 | 0.050 | 0.049", "0.75 | 0.54 | 0.113 | 0.012", "1.00 | 0.71 | 0.202 | 0.000", "1.84 | 1.32 | 0.693 | 0.147", "2.70 | 1.92 | 1.498 | 0.610", "3.55 | 2.53 | 2.610 | 1.408", "4.43 | 3.16 | (4.069) | 2.607"]}, "host_crystal": {"primitive_cell_Å": ["3.0779 0.0000 0.0000", "-1.5390 2.6655 0.0000", "0.0000 0.0000 10.0772"], "supercell_matrix": [[0, 4, 0], [2, -1, -1], [-5, -2, 0]], "nearest_image_Å": 12.3, "means_over_directions_in_r²SCAN": {"optical_permittivity": 6.64, "static_permittivity": 10.0, "mean_longitudinal_optical_phonon_meV": 121}, "masses_of_one_band_and_valley_in_HSE06": {"electron": {"density_of_states": 0.35, "harmonic_mean": 0.34}, "hole": {"density_of_states": 1.6, "harmonic_mean": 0.68}}}, "notes_on_the_results": {"notes_with_values_in_HSE06_unless_they_name_another_method": ["This P_Si–v_Si(0) lies 0.06 eV above the lowest that was found at that charge, and so is metastable. The level between the two charges' lowest states is at 1.75 eV from the valence band's edge.", "In HISS the carrier moves to other atoms on the way to the conduction band, and the curves follow it. Its first orbital might give a lower barrier."]}, "run_times": ["HSE06 relaxation and search for lower electronic states in our DFT code, 4 runs (159 atoms): 25 to 31 s each on one H100.", "HSE06 in our DFT code: both charges' relaxations, the points of both curves, and the searches for lower electronic states (159 atoms): 209 s on one H100.", "HSE06 relaxation of the perfect supercell, and band edges in the primitive cell, in our DFT code (160 atoms): 12 s on one H200.", "HSE06 electron–phonon couplings with the band edges in our DFT code (159 atoms): 138 s on one H100.", "DD-r²SCAN in our DFT code: both charges' relaxations, the points of both curves, and the searches for lower electronic states (159 atoms): 260 s on one H100.", "DD-r²SCAN relaxation of the perfect supercell, and band edges in the primitive cell, in our DFT code (160 atoms): 15 s on one H100.", "HISS in our DFT code: both charges' relaxations, the points of both curves, and the searches for lower electronic states (159 atoms): 246 s on one H100.", "HISS relaxation of the perfect supercell, and band edges in the primitive cell, in our DFT code (160 atoms): 33 s on one H200.", "r²SCAN in our DFT code: both charges' relaxations, the points of both curves, and the searches for lower electronic states (159 atoms): 889 s on 32 vCPUs (AMD EPYC 9755).", "r²SCAN relaxation of the perfect supercell, and band edges in the primitive cell, in our DFT code (160 atoms): 17 s on 32 vCPUs (AMD EPYC)."]}